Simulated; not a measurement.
{"material": "AlN with Gd on 16.7% of the cation sites, as a (0001) film at -3% biaxial strain", "series": ["AlN with 8 X on cation sites, in a cell of 48 formula units, as a film at -3% strain: the element X changes", "AlN with n Gd on cation sites, in a cell of 48 formula units, as a film at -3% strain: the number n changes", "AlN with 8 Gd on cation sites, in a cell of 48 formula units, as a film: the strain changes"], "method": "Plane-wave PAW DFT in our DFT code, with static nuclei, in a neutral periodic cell of 48 formula units, Al40Gd8N48. Structures were searched with the learned potential PET-MAD, which also proposed the steps, and relaxed on r²SCAN+rVV10's forces at the k-point (¼, ¼, ¼). Values in r²SCAN, PBEsol and LDA are each relaxed again in that functional, on its own lattice, and HSE06's are single points on the r²SCAN+rVV10 structures. Energies, gaps and charges are taken on four k-points that include Γ, after a search for lower electronic states, which also tries spin in the main method, and in the others if the gap is narrow. A gap is between the last filled and the first empty level there, a defect's included. The smooth cutoff is centred at 570 eV, or 510 eV in HSE06. The film is a bulk cell with no surfaces, whose plane is held at this strain from the same composition's stress-free wurtzite phase (positive is tensile). Its height is free. The cations are in one fixed quasi-random arrangement. The 4f shell of Gd is held in the core. Coordinations are Hoppe's effective ones, with their weighted bond lengths. The layered structure is the wurtzite's own cell, relaxed with each column's mean buckling held at zero, so it needn't be a minimum. Two cells' levels are lined up by the mean electrostatic potential at their N atoms. There is no vibrational, surface or interface energy.", "known_errors": ["The checks against measurements give mean differences, for r²SCAN+rVV10 unless another method is named. Our marks were set beforehand. A value's is in brackets, and changes between compositions or stresses have to be within 50% of their size, with 80% going the right way.", "The lattice constant a, against AlScN and GaScN films: 0.8% off on 13 values (mark 1%); the changes are 31% off; 9 of 9 go the right way. This met our marks.", "The ratio c/a, against AlScN, AlBN, GaScN and ZnMgO films: 0.9% off on 20 values (mark 1.5%); the changes are 33% off; 12 of 12 go the right way. This met our marks.", "The HSE06 gap, against AlScN, AlBN, AlYN and ZnMgO films: 12% off on 13 values (mark 10%); the changes are 39% off; 7 of 8 go the right way. This missed our marks.", "The dopant's share past which rock salt is lower than wurtzite, against where it first appears in films: 33% off on 4 values (mark 25%). This missed our marks. It's 49% against 35 to 40% in AlScN, 37% against 58% in ZnMgO, and 19% against 30% in AlCrN.", "Other dopants weren't checked, nor the effects of vacancies or strain.", "VASP's r²SCAN+rVV10 differs by 1% on 7 energies (of 339 meV per formula unit on average).", "In undoped crystals, on 33 energies (of 350 meV per formula unit on average), the differences from the RPA are 3% for r²SCAN+rVV10, 5% for r²SCAN, 9% for PBEsol, 6% for LDA and 4% for HSE06.", "A doped cell's stress-free phases are searched twice, the second time harder. So a lower form may remain.", "Another quasi-random arrangement of the dopants changed 36 energies between phases by 5% on average, and 27 meV per formula unit at most."], "energy_over_the_wurtzite_phase_meV_per_formula_unit": {"layered hexagonal (held flat)": {"r²SCAN+rVV10": 553.0, "r²SCAN": 539.1, "PBEsol": 531.8, "LDA": 551.6, "HSE06": 537.9, "methods_agree_on_the_sign": "yes"}}, "lowest_of_these": {"r²SCAN+rVV10": "wurtzite", "r²SCAN": "wurtzite", "PBEsol": "wurtzite", "LDA": "wurtzite", "HSE06": "wurtzite"}, "changes": {"from": "AlN with Gd on 16.7% of the cation sites, as a (0001) film at 0% biaxial strain", "the layered hexagonal (held flat) phase's energy over the wurtzite phase's, in meV per formula unit": {"r²SCAN+rVV10": 123.1, "r²SCAN": 109.0, "PBEsol": 144.6, "LDA": 152.4, "HSE06": 112.9, "methods_agree_on_the_sign": "yes"}, "the wurtzite phase's gap, in eV": {"r²SCAN+rVV10": 0.08, "r²SCAN": 0.07, "PBEsol": 0.05, "LDA": 0.1, "HSE06": 0.07, "methods_agree_on_the_sign": "yes"}, "the wurtzite phase's last filled and first empty levels, in eV": {"HSE06": [0.07, 0.13]}}, "phases": {"wurtzite": {"search": "PET-MAD relaxed 17 starts, of which 17 kept this phase, and r²SCAN+rVV10 refined 1.", "r²SCAN+rVV10": {"a_A": 3.131, "c_A": 5.22, "c_over_a": 1.667, "mean_u": 0.3751, "least_and_most_buckling_of_a_column_A": [0.27, 0.79], "volume_per_cation_site_A3": 22.15, "by_element": {"Al": {"coordination": 4.0, "bond_A": 1.883, "bader_charge_e": 2.49}, "Gd": {"coordination": 4.0, "bond_A": 2.21, "bader_charge_e": 1.85}, "N": {"coordination": 3.6, "bond_A": 1.898, "bader_charge_e": -2.39}}, "mean_stress_in_the_plane_GPa": -11.9}, "r²SCAN": {"a_A": 3.135, "c_A": 5.227}, "PBEsol": {"a_A": 3.137, "c_A": 5.225}, "LDA": {"a_A": 3.112, "c_A": 5.184}, "gap_eV": {"r²SCAN+rVV10": 3.79, "r²SCAN": 3.81, "PBEsol": 3.15, "LDA": 3.33, "HSE06": 4.52}}, "layered hexagonal (held flat)": {"r²SCAN+rVV10": {"a_A": 3.131, "c_A": 5.745, "c_over_a": 1.835, "mean_u": 0.5, "least_and_most_buckling_of_a_column_A": [0.0, 0.0], "volume_per_cation_site_A3": 24.38, "by_element": {"Al": {"coordination": 3.4, "bond_A": 1.843, "bader_charge_e": 2.48}, "Gd": {"coordination": 3.9, "bond_A": 2.273, "bader_charge_e": 1.92}, "N": {"coordination": 3.0, "bond_A": 1.853, "bader_charge_e": -2.38}}, "mean_stress_in_the_plane_GPa": -6.6}, "r²SCAN": {"a_A": 3.135, "c_A": 5.792}, "PBEsol": {"a_A": 3.137, "c_A": 5.723}, "LDA": {"a_A": 3.112, "c_A": 5.661}, "gap_eV": {"r²SCAN+rVV10": 2.0, "r²SCAN": 2.03, "PBEsol": 1.51, "LDA": 1.62, "HSE06": 2.63}, "last_filled_and_first_empty_levels'_shifts_from_the_wurtzite_phase_eV": {"HSE06": [0.73, -1.16]}}}, "r²SCAN+rVV10_structure_of_the_wurtzite_phase": {"cell_A": [[9.392, 0.0, 0.0], [0.0, 10.845, 0.0], [0.0, 0.0, 10.441]], "fractional_positions": {"Al": "0.0026 0.0001 0.9968; 0.1611 0.2474 0.9958; 0.9959 0.1615 0.2423; 0.1618 0.4085 0.2422; 0.9923 0.9993 0.4975; 0.1512 0.2521 0.4917; 0.9956 0.1654 0.7471; 0.1614 0.4071 0.7535; 0.0078 0.5041 0.9924; 0.1589 0.7544 0.0051; 0.0041 0.6756 0.2448; 0.1591 0.9272 0.2444; 0.9946 0.5016 0.5090; 0.1516 0.7579 0.4995; 0.9948 0.6685 0.7492; 0.1527 0.9205 0.7548; 0.3281 0.9991 0.9972; 0.4980 0.2519 0.0069; 0.3282 0.1760 0.2414; 0.5113 0.4014 0.2433; 0.5079 0.2460 0.4880; 0.3264 0.1580 0.7517; 0.3283 0.4905 0.0169; 0.4988 0.7518 0.9978; 0.5015 0.9288 0.2543; 0.5085 0.7544 0.5150; 0.5012 0.9196 0.7523; 0.8316 0.2546 0.9879; 0.6717 0.1608 0.2565; 0.6749 0.9952 0.4972; 0.8327 0.2475 0.5087; 0.6664 0.1592 0.7381; 0.8414 0.4188 0.7494; 0.6682 0.5029 0.0000; 0.8437 0.7502 0.9919; 0.8439 0.9192 0.2551; 0.6757 0.4997 0.5153; 0.8354 0.7480 0.5102; 0.6751 0.6724 0.7522; 0.8393 0.9149 0.7440", "Gd": "0.3314 0.0091 0.4996; 0.5108 0.3931 0.7610; 0.3306 0.6722 0.2430; 0.3313 0.4867 0.4835; 0.3234 0.6715 0.7569; 0.6702 0.0048 0.0035; 0.8479 0.4117 0.2583; 0.6707 0.6788 0.2568", "N": "0.9976 0.0041 0.1803; 0.1558 0.2464 0.1783; 0.9914 0.1628 0.4318; 0.1243 0.4072 0.4190; 0.9966 0.0056 0.6815; 0.1616 0.2438 0.6826; 0.9969 0.1652 0.9309; 0.1670 0.4114 0.9374; 0.0290 0.5188 0.1710; 0.1475 0.7715 0.1808; 0.9942 0.6628 0.4336; 0.1417 0.9139 0.4233; 0.0069 0.5017 0.6929; 0.1352 0.7668 0.6783; 0.0061 0.6662 0.9301; 0.1643 0.9169 0.9390; 0.3310 0.0078 0.1919; 0.5073 0.2357 0.1867; 0.3274 0.2034 0.4197; 0.5395 0.4056 0.4269; 0.3247 0.9918 0.7118; 0.4919 0.2098 0.6633; 0.3325 0.1689 0.9387; 0.4967 0.4188 0.9693; 0.3368 0.4680 0.2010; 0.5028 0.7835 0.1689; 0.3313 0.6915 0.4673; 0.5203 0.9076 0.4333; 0.3205 0.4812 0.6923; 0.5206 0.7612 0.6922; 0.3278 0.6602 0.9807; 0.4803 0.9089 0.9291; 0.6745 0.9980 0.2167; 0.8289 0.2271 0.1693; 0.6742 0.1618 0.4396; 0.8345 0.4137 0.4731; 0.6718 0.9952 0.6879; 0.8312 0.2498 0.6909; 0.6580 0.1950 0.9156; 0.8384 0.4220 0.9380; 0.6579 0.4943 0.1760; 0.8558 0.7651 0.1724; 0.6685 0.6637 0.4698; 0.8357 0.9090 0.4407; 0.6852 0.5101 0.6954; 0.8363 0.7513 0.6906; 0.6692 0.6701 0.9399; 0.8556 0.9087 0.9229"}}, "run_times": ["one phase's search with PET-MAD, and its r²SCAN+rVV10 relaxations in our DFT code (96 atoms): 171 s on 4 vCPUs (AMD EPYC).", "one phase's search with PET-MAD, and its r²SCAN+rVV10 relaxations in our DFT code (96 atoms): 135 s on 8 vCPUs (AMD EPYC).", "one phase's r²SCAN+rVV10 relaxations in our DFT code as a clamped film, with starts and steps from PET-MAD (96 atoms): 168 s on 8 vCPUs (AMD EPYC).", "one route's r²SCAN+rVV10 relaxations and elastic bands in our DFT code, with starts and steps from PET-MAD (96 atoms): 3,692 s on 8 vCPUs (Intel Xeon).", "r²SCAN+rVV10 single points in our DFT code, with a search for lower electronic states and Bader charges (96 atoms): 1,147 s on 8 vCPUs (Intel Xeon).", "the phases, bands and saddle relaxed again in r²SCAN, in our DFT code, with steps from PET-MAD (96 atoms): 1,406 s on 8 vCPUs (Intel Xeon).", "r²SCAN single points in our DFT code, with a search for lower electronic states (96 atoms): 695 s on 8 vCPUs (Intel Xeon).", "the phases, bands and saddle relaxed again in PBEsol, in our DFT code, with steps from PET-MAD (96 atoms): 1,110 s on 8 vCPUs (Intel Xeon).", "PBEsol single points in our DFT code, with a search for lower electronic states (96 atoms): 334 s on 8 vCPUs (Intel Xeon).", "the phases, bands and saddle relaxed again in LDA, in our DFT code, with steps from PET-MAD (96 atoms): 516 s on 8 vCPUs (Intel Xeon).", "LDA single points in our DFT code, with a search for lower electronic states (96 atoms): 191 s on 8 vCPUs (Intel Xeon).", "HSE06 single points in our DFT code, with a search for lower electronic states (96 atoms): 852 s on 16 vCPUs (Intel Xeon)."]}